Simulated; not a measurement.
{"formula": "SrMg4Ag2", "space_group": "P4_2/mnm", "property": "surface energy and work function", "of": {"face": "(1 1 0)", "terminations": ["half a plane of Mg, with Mg2Ag at 1.11 Å beneath it as cut", "half a plane of Mg, with Sr2Ag2 at 1.52 Å beneath it as cut"]}, "method": {"name": "r²SCAN on a slab", "program": "dft", "known_error": "In our r²SCAN tests, work functions were 0.2 eV too low on average and up to 0.7 (37 faces of 16 crystals), and five elements' mean surface energies within 21% of measurement; compounds' are untested."}, "notes": ["The surface stress is rough: in our test on one face of a metal, it went from 0.8 to 1.9 N/m with the mesh and the thickness.", "The cut leaves half of one plane on each side, and a face that ends in a whole plane can have very different values.", "The cut breaks 16.3 Sr–Mg (3.74 to 3.79 Å), 10.8 Mg–Mg (3.05 to 3.17 Å), 9.0 Mg–Ag (2.85 Å) and 5.4 Sr–Ag (3.36 to 3.52 Å) bonds per nm², for the two new faces together.", "The slab's two sides differ, so its energy and stress are their means, and any pair of numbers is in the order of the terminations.", "The slab is bare and stoichiometric. A learned potential (PET-OMat) chose its cut and starting positions, from which r²SCAN relaxed it, with its middle held. A reconstruction may have been missed, and no other thickness was tried."], "structure": {"cell": {"a": 8.518, "c": 4.593}, "sites": [["Sr", "2a", 0, 0, 0], ["Mg", "8i", 0.1571, 0.5901, 0], ["Ag", "4f", 0.2786, 0.2786, 0]], "relaxed_in": "r²SCAN", "starting_structure": "a calculated one from the Alexandria database", "slab": {"atoms": 56, "thickness_A": 12.0, "surface_cell": {"a": 4.59, "b": 24.09, "gamma": 90.0}}}, "values": {"mean_surface_energy_J_per_m2": 0.84, "work_function_eV": [3.6, 3.19], "mean_tensile_surface_stress_averaged_over_directions_N_per_m": 0.5, "outer_atoms_move_out_from_slab_middle_A": [{"Mg": -0.12}, {"Mg": -0.06}]}, "ground_state": {"method": "r²SCAN", "program": "dft", "energy_above_hull_meV_per_atom": 0, "magnetic_order": "none"}, "notes_on_the_results": {"notes": ["Another cut of this face gives 0.82 J/m², as the mean of its two sides.", "Another cut of this face gives 0.86 J/m²."]}, "run_times": {"this_property": ["The learned potential PET-OMat, first guess at the structure, which DFT may not use (14 atoms): 8 s on 4 vCPUs (Intel Xeon).", "The learned potential PET-OMat, screening and relaxations of candidate slabs, 4 runs: from 54 s (at most 112 atoms, 1 face) to 5.3 min (at most 112 atoms, 11 faces) on 16 vCPUs (AMD EPYC), summing to 9.2 min.", "r²SCAN relaxation in a fixed cell, 6 runs (cell with vacuum, 4 steps): from 21 s (28 atoms, 24 k-points) to 1.9 min (56 atoms, 16 k-points) on 16 vCPUs, summing to 6.7 min.", "r²SCAN single point, 11 runs: from 20 s (14 atoms, 672 k-points) to 90 s (56 atoms, 36 k-points, cell with vacuum) on 16 vCPUs, summing to 9.5 min.", "Together these used 6.8 vCPU-hours.", "These runs were for 6 cuts of its faces together."]}}